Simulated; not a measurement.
{"formula": "K3Fe2Cl9", "space_group": "P-3m1", "property": "band gap and magnetic moments under pressure", "method": {"name": "r²SCAN+U+rVV10 (U = 2.5 eV on Fe), from cells of slightly less and more volume with the shape and atoms relaxed, at 0 K", "program": "dft", "known_error": "In our tests of r²SCAN on nine mostly stiff crystals without moments, the gap's dE/d ln V was on average 1.0 eV from the measured one and its dE/dP 7 meV per GPa, though a soft crystal's error per GPa can be many times that, and those tests say nothing of a magnet's slopes."}, "notes": ["The remaining notes are on the crystal's structure and ground state.", "In our tests on five chlorides and bromides, the gap in r²SCAN with a U was up to 1.5 eV too narrow.", "r²SCAN+U+rVV10 can choose the wrong magnetic order, or give one to a crystal that really has none."], "caution": "Some of these results are doubtful; see the notes after them.", "structure": {"cell": {"a": 6.837, "c": 8.457}, "sites": [["K", "1a", 0, 0, 0], ["K", "2d", "1/3", "2/3", 0.344], ["Fe", "2d", "1/3", "2/3", 0.8145], ["Cl", "3e", 0.5, 0, 0], ["Cl", "6i", 0.1689, 0.8311, 0.6748]], "relaxed_in": "r²SCAN+U+rVV10 (U = 2.5 eV on Fe)", "starting_structure": "a calculated one from the Alexandria database"}, "values": {"gap_slope_with_pressure_meV_per_GPa": -7.4, "gap_slope_with_log_volume_eV": 0.19, "least_direct_gap_slope_with_log_volume_eV": 0.65, "log_moment_slope_with_log_volume": 0.06, "hydrostatic_bulk_modulus_GPa": 26.4}, "ground_state": {"method": "r²SCAN+U+rVV10", "program": "dft", "energy_above_hull_meV_per_atom": 2, "band_gap_eV": 2.18, "magnetic_order": "antiferromagnetic"}, "notes_on_the_results": {"notes": ["With 2% less and more volume (steps of 0.02 in ln V), and the shape and atoms relaxed, in the same magnetic order, the pressure changes by +0.56 and −0.49 GPa, which is a bulk modulus of 26.4 GPa. Each 1% of volume changes a by 0.31% and c by 0.38%.", "The r²SCAN+U+rVV10 gap changes by −4 meV when squeezed and by +3 meV when stretched, so dE/d ln V is 0.19 eV and dE/dP is −7.4 meV per GPa.", "The least direct gap changes by −14 meV when squeezed and by +12 meV when stretched, so its dE/d ln V is 0.65 eV and its dE/dP is −24.8 meV per GPa.", "The integral of the spin density's size, which is 0.69 μB per atom, changes by −0.12% when squeezed and by +0.11% when stretched, so d ln m/d ln V is 0.06.", "A slope of under 1 eV in the volume is within the method's error, so even its sign is unsure."]}, "run_times": {"this_property": ["r²SCAN+U+rVV10 relaxation in a fixed cell, 5 runs (14 atoms, 144 k-points, spin-polarised): from 25 s (1 step) to 79 s (5 steps) on 16 vCPUs (Intel Xeon), summing to 4.1 min.", "r²SCAN+U+rVV10 single point with band energies, 3 runs (14 atoms, 144 k-points, bands at 14 k-points, spin-polarised): 18 to 25 s each on 16 vCPUs (Intel Xeon), summing to 67 s.", "Together these used 84 vCPU-minutes."]}}